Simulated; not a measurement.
{"formula": "Sc2Mg2Ag", "space_group": "I4/mmm", "property": "optical response and colour of a metal", "method": {"name": "r²SCAN", "program": "dft", "known_error": "In our tests on 21 metals, its reflectance near 633 nm missed the measured one by 4 percentage points in the median, but by 19 to 28 in copper, TiN and AuAl₂, and in an earlier test by 38 in VN."}, "notes": ["The spectrum is that of independent particles, without local fields or spin–orbit coupling. The free electrons' damping isn't calculated, but taken as 0.1 eV. The transitions between bands are smeared by 0.1 eV, and their lifetimes, which would smooth peaks and dips, are left out.", "A reflectance is a flat surface's at normal incidence, and the colour is that of its mirror reflection in daylight. They and ε are means over polarisations. The film is free-standing and has that mean ε, and the sunlight is AM1.5G. The sphere is far smaller than the wavelength, and a value for a range is a mean over photon energy. The dip is the lowest clear local minimum from 390 to 750 nm, and its place is only rough.", "r²SCAN puts the filled d bands of Ag too high, so any transitions from them begin too low, in a true metal by some tenths of an eV.", "The lowest plasmon is taken as the first energy at which ε₁ rises through zero with an ε₂ under 2, or under 5 if that zero is sharp. The strongest peak of energy loss can lie far higher. Over 8 eV ε₁ often grazes zero, so the plasmon can be many eV wide, and another zero could have counted. Its energy hasn't been tested against measurement."], "structure": {"cell": {"a": 3.417, "c": 18.806}, "sites": [["Sc", "4e", 0, 0, 0.4113], ["Mg", "4e", 0, 0, 0.2007], ["Ag", "2a", 0, 0, 0]], "relaxed_in": "r²SCAN", "starting_structure": "a calculated one from the Alexandria database"}, "values": {"unscreened_plasma_energy_of_free_electrons_eV": 3.91, "least_unscreened_plasma_energy_over_polarisations_eV": 2.99, "polarisation_of_plasmon_and_onset": "across c", "lowest_plasmon_eV": 11.48, "interband_onset_eV": null, "reflectance_percent": {"450 nm": 41, "550 nm": 55, "633 nm": 62, "650 nm": 62}, "permittivity_at_633_nm": {"ε1": -7.8, "ε2": 14}, "dip_in_reflectance": {"wavelength_nm": 460, "reflectance_percent": 41}, "interband_ε2": {"0.5 eV": 44, "0.75 eV": 47, "1 eV": 36, "1.25 eV": 28, "1.5 eV": 21, "2 eV": 13, "3 eV": 11, "5 eV": 5.1}, "plasmonic_quality_−ε1/ε2_at_633_nm": 0.57, "colour_CIELAB": {"L*": 79, "a*": 3, "b*": 14, "C*": 14}, "sunlight_absorbed_by_an_opaque_piece_percent": 39, "daylight_through_a_10_nm_film_percent": 38, "width_of_hyperbolic_range_eV": 0.0, "absorption_of_a_small_sphere_in_water_um2_per_um3": {"400 to 700 nm": 24, "700 to 1350 nm": 5.4}, "mean_interband_ε2_from_800_to_2500_nm": 35}, "ground_state": {"method": "r²SCAN", "program": "dft", "energy_above_hull_meV_per_atom": 17, "magnetic_order": "none"}, "notes_on_the_results": {"notes": ["The free electrons' plasma energy is 3.91 eV (4.3 across c and 3.0 along c). The plasmon is given for light polarised across c, where the crystal conducts best. With the transitions between bands, the lowest plasmon lies at 11.48 eV, where that polarisation's ε₁ rises through zero and ε₂, with the free electrons' part, is 0.30.", "Up to 8 eV, the mean ε₂ of the transitions between bands has a local peak of 11 at 3.0 eV. For light polarised across c, the ε₂ of the transitions between bands is already over 1 at 0.3 eV, the lowest energy that is looked at, so no onset is given. A clear window, in which it stays under 1 just above the plasmon, is looked for only where the plasmon lies under 5 eV.", "At 633 nm, depending on the polarisation, it reflects 61% across c and 64% along c, a contrast of 2 points by the unrounded values.", "Between 0.5 and 5 eV, a small sphere of it in water absorbs with its most prominent peak at 2.48 eV, where its cross-section for each volume is 30 μm² per μm³ and ε is 0.01 + 6.5i for the polarisation that absorbs most. By 5 eV that cross-section has risen further, to 105. The sphere's plasmon needs ε₁ near −3.5 and a small ε₂.", "From 2.48 eV to 3.19 eV, ε₁ is negative for one polarisation and positive for another. But to count as hyperbolic it has to be larger in size than ε₂ in both, and no such range is 0.05 eV wide. Within that stretch it comes nearest at 2.64 eV, where ε is −1.9 + 9.0i across c and 1.6 + 7.3i along c."]}, "run_times": {"this_property": ["r²SCAN single point with independent-particle optics (5 atoms, 675 k-points, 42 empty bands, k·p interpolation between the k-points): 11 min on 4 vCPUs (AMD EPYC)."]}}